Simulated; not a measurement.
{"formula": "TiMo7", "space_group": "P4/mmm", "property": "Bader charges", "method": {"name": "r²SCAN, with Bader's analysis of the density", "program": "our DFT code", "known_error": "In our tests on over 100 crystals, our DFT code's and VASP's mean charges of an element differed by 0.01 e in the median, and by about 0.3 e at most, in perchlorates, where our DFT code's match a calculation with all the electrons."}, "notes": ["Sites are numbered by element in the order of the structure's list, and are given only where an element's atoms differ by 0.05 e or more.", "A Bader charge is not an oxidation state: in a salt it's usually smaller, and in an alloy it also counts how the atoms share the space.", "Our own script averages the atoms' charges, and gives any maximum of the density on a bond between two like atoms of a non-metal or metalloid to those atoms.", "Electrons between the atoms, as in an electride, count as an atom's unless the density has a maximum there."], "structure": {"cell": {"a": 4.449, "c": 6.305}, "sites": [["Ti", "1a", 0, 0, 0], ["Mo", "1b", 0, 0, 0.5], ["Mo", "1c", 0.5, 0.5, 0], ["Mo", "1d", 0.5, 0.5, 0.5], ["Mo", "4i", 0, 0.5, 0.2515]], "relaxed_in": "r²SCAN", "starting_structure": "a calculated one from the Open Quantum Materials Database"}, "values": {"mean_charges_e": {"Ti": 1.19, "Mo": -0.17}, "charges_of_unlike_sites_e": {"Mo1": -0.04, "Mo2": -0.2, "Mo3": -0.01, "Mo4": -0.24}, "mean_basin_volumes_Å3": {"Ti": 9.9, "Mo": 16.4}}, "ground_state": {"method": "r²SCAN", "program": "our DFT code", "energy_above_hull_meV_per_atom": 5, "magnetic_order": "none"}, "run_times": {"this_property": ["Our DFT code, r²SCAN single point with Bader charges (8 atoms, 720 k-points): 29 s on 4 vCPUs (AMD EPYC)."]}}